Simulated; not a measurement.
{"formula": "Ni2ScGeO6", "space_group": "P1", "property": "band gap", "method": {"name": "HSE06, without phonons or spin–orbit coupling", "program": "dft", "known_error": "In our tests on 44 magnetic insulators of 3d metals, HSE06 missed the measured gap, mostly an edge of absorption, by 0.7 eV on average, and was usually too wide."}, "notes": ["Whether the gap is direct is judged in the zone of the magnetic cell, which is twice as large as the crystal's primitive cell and folds its bands.", "The remaining notes are on the crystal's structure and ground state.", "r²SCAN+U can choose the wrong magnetic order, or give one to a crystal that really has none."], "values": {"band_gap_eV": 2.16, "gap_type": "indirect", "least_direct_gap_eV": 2.2, "sizes_of_the_largest_moments_within_atomic_spheres_μB": {"Ni": 1.67}}, "structure": {"cell": {"a": 4.94, "b": 4.993, "c": 5.387, "alpha": 62.63, "beta": 89.63, "gamma": 61.44}, "sites": [["Ni", "1a", 0, 0, 0], ["Ni", "1a", 0.492, 0.0223, 0.4677], ["Sc", "1a", 0.2066, 0.593, 0.602], ["Ge", "1a", 0.6921, 0.6135, 0.0699], ["O", "1a", 0.0673, 0.1473, 0.2574], ["O", "1a", 0.2956, 0.0891, 0.8007], ["O", "1a", 0.4265, 0.5084, 0.278], ["O", "1a", 0.6099, 0.5132, 0.7896], ["O", "1a", 0.7929, 0.8022, 0.2616], ["O", "1a", 0.8926, 0.8209, 0.7993]], "relaxed_in": "r²SCAN+U (U = 2.4 eV on Ni)", "starting_structure": "a calculated one from the Alexandria database"}, "ground_state": {"method": "r²SCAN+U", "program": "dft", "energy_above_hull_meV_per_atom": 70, "band_gap_eV": 0.77, "magnetic_order": "antiferromagnetic"}, "run_times": {"this_property": ["HSE06 single point with band energies (20 atoms, 40 k-points, bands at 5 k-points, spin-polarised): 64 s on 16 vCPUs (AMD EPYC)."]}}